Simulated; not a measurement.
{"material": "amorphous Hf₅₀La₃₉Al₁₁ oxynitride with 13% N", "nominal_atomic_percent": {"Al": 4.16, "Hf": 18.92, "La": 14.75, "N": 8.08, "O": 54.09}, "how_its_cells_were_made": "The learned potential PET-MAD-S 1.6 cooled 6 melts of about 99 atoms (starting temperature 4300 to 4500 K) at 95 to 98 K/ps, with its pressure corrected to DFT's, to 45% of their starting temperature, and then to 300 K in a few ps. VASP, in r²SCAN+rVV10 without spin, then relaxed each glass's atoms and volume at 0 K. Springs kept the hot anions from pairing. So fast a quench leaves more disorder than a real glass has, and the composition may really crystallise or unmix.", "cell": "Number 2 of 6. One cell's values scatter about the glass's.", "atoms_in_the_cell": {"Al": 4, "Hf": 19, "La": 16, "N": 8, "O": 56}, "structure": {"method": "A learned potential's quench, last relaxed in r²SCAN+rVV10 by our DFT code.", "cubic_cell_side_angstrom": 11.372, "positions_angstrom": {"Al": [[11.04, 10.01, 4.6], [5.73, 2.2, 4.27], [0.94, 1.53, 7.13], [8.71, 4.5, 10.59]], "Hf": [[5.24, 7.34, 3.58], [3.68, 4.21, 3.66], [3.06, 4.48, 0.52], [6.81, 3.86, 1.67], [4.04, 10.62, 9.15], [10.14, 7.81, 10.53], [5.11, 10.61, 3.79], [6.28, 2.62, 9.88], [4.57, 8.66, 0.25], [1.94, 10.14, 2.27], [8.8, 5.65, 7.88], [6.1, 4.94, 6.46], [6.47, 0.44, 7.31], [9.8, 9.13, 2.03], [3.16, 2.44, 9.41], [2.66, 10.23, 6.26], [1.5, 7.48, 0.67], [3.04, 4.53, 7.18], [7.61, 6.81, 1.06]], "La": [[9.44, 1.87, 8.77], [7.57, 11.21, 0.21], [11.33, 4.25, 5.89], [9.04, 1.43, 4.48], [0.72, 10.61, 9.99], [1.74, 1.57, 3.98], [2.41, 7.56, 8.33], [4.29, 1.34, 1.06], [9.51, 9.52, 7.18], [5.63, 8.27, 6.9], [8.75, 6.54, 4.37], [0.44, 4.59, 9.71], [10.88, 4.65, 1.95], [5.32, 5.85, 9.8], [1.46, 7.3, 4.71], [10.9, 1.19, 1.12]], "N": [[3.08, 10.56, 3.98], [2.29, 9.96, 8.32], [6.73, 2.14, 0.41], [10.16, 3.51, 11.17], [1.75, 3.0, 7.96], [4.49, 3.48, 10.59], [7.13, 5.02, 0.0], [9.39, 6.11, 9.85]], "O": [[10.26, 4.21, 7.92], [7.82, 3.77, 9.13], [4.75, 4.01, 1.83], [8.57, 5.17, 2.28], [5.83, 0.04, 2.18], [2.18, 0.8, 6.15], [7.17, 2.63, 3.37], [6.2, 7.59, 11.26], [10.22, 9.31, 9.25], [7.3, 0.9, 9.24], [5.85, 9.02, 4.67], [1.24, 5.48, 0.49], [8.11, 4.69, 6.14], [6.31, 6.55, 5.18], [10.74, 7.25, 1.09], [0.37, 10.97, 3.35], [9.42, 7.16, 6.74], [0.75, 9.42, 5.84], [9.78, 0.49, 10.68], [5.93, 0.69, 5.16], [1.47, 5.9, 6.8], [4.77, 8.85, 2.25], [4.9, 1.23, 8.75], [10.51, 8.51, 3.85], [2.42, 3.86, 5.22], [4.65, 10.56, 7.14], [2.02, 0.66, 1.59], [4.95, 3.73, 7.75], [10.74, 2.51, 3.05], [0.8, 7.68, 10.13], [11.21, 1.99, 5.79], [2.85, 5.25, 9.17], [1.93, 3.08, 10.94], [5.13, 10.51, 10.99], [6.18, 6.18, 2.36], [4.44, 8.47, 9.33], [8.67, 8.67, 0.29], [3.61, 6.22, 3.83], [3.51, 6.67, 0.28], [11.01, 5.7, 4.15], [2.21, 3.84, 2.34], [4.13, 2.03, 3.49], [0.11, 9.77, 0.93], [11.31, 0.56, 8.19], [3.25, 8.29, 6.09], [2.84, 0.6, 10.17], [2.61, 9.3, 0.34], [1.73, 8.09, 2.57], [7.26, 10.01, 7.43], [9.65, 10.76, 5.26], [5.31, 3.81, 4.94], [9.14, 11.04, 2.08], [8.09, 1.43, 6.71], [8.15, 8.0, 2.69], [6.84, 6.24, 8.0], [4.39, 6.11, 7.07]]}}, "density": {"method": "The volume that VASP's r²SCAN+rVV10 gave after the learned potential's quench.", "known_error": "It was 4% from the measured density (root mean square) in 45 oxide glasses and dense films.", "g_per_cm3": 7.6}, "thermal_conductivity": {"method": "Calculated by the harmonic theory of Allen and Feldman, in r²SCAN+rVV10 without spin, by our plane-wave PAW DFT code. That relaxed the cell's atoms again at its volume, to 0.003 eV/Å, and found its force constants by perturbation theory, at 500 eV and Γ. They were interpolated to 4×4×4 wavevectors, with the long-ranged forces of the Born charges. A mode's diffusivity sums its couplings to the others by the heat flux, and we gave that sum's delta function a Gaussian's standard deviation of 0.98 meV, which is four spacings of the lower half of the modes. The modes have Bose–Einstein statistics, and the structure is frozen at every temperature. Anharmonicity, the long free paths of sound waves, any electrons' heat and a film's interfaces are left out.", "known_error": "It usually reads low, and it failed its check on films. For about 55 bulk oxide glasses at room temperature, it gave a median 0.8 of the measured value, and 0.65 to 1.1 for eight in ten. About a quarter of those were measured as diffusivities, which we multiplied by our own heat capacities. For 19 oxide and nitride films the median was 0.8 too, but that range was 0.5 to 1.6, and it predicted the changes between one laboratory's films no better than assuming none. In–Zn and In–Ga–Zn oxides read 0.45 to 0.75, and no oxide of Hf or Zr could be checked. Other temperatures are nearly unchecked, and the cold values can be much lower still, as Si₃N₄'s was at 100 K.", "cautions": ["Some of these results are doubtful; see the notes after them."], "at_300_k_w_per_m_k": 0.744, "along_x_y_and_z_at_300_k_w_per_m_k": [0.686, 0.742, 0.803], "by_temperature_w_per_m_k": {"100 K": 0.397, "150 K": 0.532, "200 K": 0.629, "250 K": 0.697, "300 K": 0.744, "400 K": 0.801, "500 K": 0.832, "600 K": 0.85}, "notes_on_the_results": {"cautions": ["In this cell, some interpolated modes away from Γ are imaginary, and are left out."]}}, "dielectric_response": {"method": "Perturbation theory in r²SCAN+rVV10 by our DFT code, on a shifted 2×2×2 mesh, with the ions' part from the harmonic modes at Γ. One soft mode can dominate that part in a cell.", "known_error": "These weren't themselves checked against measurements. In 356 oxide cells both constants were a median 2% above those of a method in VASP, whose static constant erred by about 25% against measured oxides. That one was 1.6 to 1.8 times too high for five of nine films with much La or Zr, and only 0.4 to 0.6 of the four highest measured constants, those of Nb₂O₅, SrTa₂O₆, LaLuO₃ and a bismuth borate.", "electronic_dielectric_constant": 4.5, "static_dielectric_constant": 29.0, "mean_born_charges_e": {"Al": 2.68, "Hf": 4.68, "La": 4.18, "N": -3.06, "O": -2.54}}, "run_times": ["r²SCAN+rVV10 relaxation, perturbation theory with a field and Allen–Feldman sums in our DFT code (103 atoms): 878 s on 16 vCPUs (AMD EPYC)."]}